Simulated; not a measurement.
{"material": "amorphous Ti₀.₆Zr₀.₄O₂ on 3C-SiC", "family": "amorphous insulators on silicon, germanium and other cubic channels", "design": {"channel": "3C-SiC", "host": "Ti", "guest": "Zr", "share": 0.4, "nitrogen": 0}, "what": "one cell of amorphous Ti₀.₆Zr₀.₄O₂", "formula": "Ti21Zr14O70", "method": "Quenched from the melt with the learned potential PET-MAD, which also gave the vibrations, and relaxed with its cell in r²SCAN (our DFT code). The gap with vibrations is from one snapshot, so its difference from the gap at rest is noisy. A gap is at Γ. It passes over one filled level for every 20 anions, and up to as many empty ones that are spread over fewer than ten atoms. The optical permittivity is from r²SCAN in VASP.", "check_against_measurements": {"summary": "This method failed its check, against internal photoemission from one group on 12 channels and photoemission from seven groups on silicon. Between channels, a change in the insulator's conduction edge over the channel's valence edge was 0.68 eV off (root mean square), where 0.5 was allowed and predicting no change gives 0.70. A change of insulator was 0.69 eV off for electrons, against 0.64, and 0.87 for holes, against 0.92. Without silica, both were about twice as far off as predicting no change. Against internal photoemission, the conduction edges of insulators other than silica lay 0.5 eV too low on silicon, on average, and 0.5 eV too high on germanium. Barriers for holes were 0.7 eV too high on average, and Al₂O₃'s and HfO₂'s on silicon 0.9 to 2.3 eV too high. Nine of the alloy channels weren't compared, SiGe among them. The channel's gap, which the barrier for electrons subtracts, is unchecked, as are the density, the permittivity and the bonds.", "properties": {}}, "caveats": ["By our own rule, a cell is partly crystallised if its cations' strongest Bragg peak is over half a perfect crystal's. Glassy ones have 0.15 to 0.4 of it, and some lie between.", "The hybrid's gaps of these glasses can miss those of real films by about 2 eV either way. Silica's is 9.9 eV against a measured 8.9 (Afanas'ev and Stesmans, 2000)."], "quench_ps": 14.4, "partly_crystallised": false, "density_g_cm3": 4.09, "optical_permittivity_zz": 4.686, "gap_ev": {"r2scan": 3.517, "hse06": 4.595, "dielectric_dependent_pbe0": 5.008, "dielectric_dependent_pbe0_with_vibrations": 4.848}, "cations": {"Ti": {"anions_around": 5.333, "median_bond_angstrom": 1.922}, "Zr": {"anions_around": 6.429, "median_bond_angstrom": 2.117}}, "largest_force_left_ev_angstrom": 0.064, "structure_from_learned_potential": {"lattice_angstrom": [[11.156, 0.0, 0.0], [0.0, 11.156, 0.0], [0.0, 0.0, 11.156]], "sites_fractional": [["O", 0.4668, 0.7216, 0.3183], ["O", 0.1506, 0.326, 0.6047], ["O", 0.7179, 0.7484, 0.6432], ["O", 0.2563, 0.1902, 0.4568], ["O", 0.9814, 0.7199, 0.9101], ["O", 0.3754, 0.1849, 0.7884], ["O", 0.5426, 0.8869, 0.1832], ["Zr", 0.2687, 0.0814, 0.9377], ["Zr", 0.5607, 0.6813, 0.1515], ["O", 0.4947, 0.9321, 0.7562], ["Ti", 0.8136, 0.7806, 0.358], ["O", 0.2381, 0.816, 0.6711], ["O", 0.1802, 0.3637, 0.8426], ["Zr", 0.1337, 0.7181, 0.7901], ["Zr", 0.2484, 0.1546, 0.6333], ["O", 0.7322, 0.7474, 0.1922], ["Ti", 0.3933, 0.8612, 0.6237], ["O", 0.1032, 0.9433, 0.3437], ["O", 0.899, 0.8448, 0.4885], ["O", 0.7916, 0.8706, 0.0192], ["Ti", 0.2034, 0.2765, 0.1247], ["Ti", 0.9919, 0.1141, 0.7334], ["Ti", 0.608, 0.4738, 0.879], ["O", 0.2234, 0.6444, 0.9182], ["O", 0.539, 0.7929, 0.9782], ["O", 0.4289, 0.4691, 0.9028], ["Ti", 0.8501, 0.8608, 0.647], ["O", 0.9419, 0.7046, 0.2861], ["O", 0.714, 0.0708, 0.0846], ["O", 0.7044, 0.2161, 0.6597], ["Ti", 0.3978, 0.5764, 0.3592], ["O", 0.4836, 0.5141, 0.239], ["O", 0.7804, 0.4075, 0.5201], ["O", 0.6364, 0.0965, 0.8669], ["Zr", 0.9371, 0.7545, 0.0942], ["O", 0.3308, 0.2543, 0.0001], ["Ti", 0.1239, 0.9418, 0.185], ["O", 0.2685, 0.8987, 0.9516], ["O", 0.2637, 0.283, 0.2712], ["Ti", 0.3953, 0.8692, 0.0524], ["O", 0.5132, 0.8427, 0.4967], ["O", 0.7075, 0.6795, 0.4216], ["O", 0.1031, 0.0459, 0.5999], ["Zr", 0.1136, 0.874, 0.5105], ["Ti", 0.5913, 0.7065, 0.5364], ["Ti", 0.1921, 0.349, 0.4476], ["Ti", 0.0806, 0.6058, 0.3427], ["O", 0.8741, 0.033, 0.6316], ["O", 0.6319, 0.0249, 0.5642], ["O", 0.5709, 0.3431, 0.4016], ["Zr", 0.6028, 0.7902, 0.8075], ["O", 0.3414, 0.4207, 0.4446], ["Ti", 0.05, 0.4147, 0.7536], ["Zr", 0.2199, 0.6192, 0.0902], ["O", 0.5715, 0.3161, 0.9672], ["O", 0.5886, 0.5342, 0.0453], ["O", 0.1801, 0.0968, 0.0953], ["O", 0.1047, 0.5637, 0.7149], ["O", 0.8911, 0.4945, 0.7027], ["O", 0.3735, 0.0284, 0.6131], ["O", 0.3139, 0.9071, 0.2031], ["O", 0.8067, 0.4003, 0.2361], ["Zr", 0.4544, 0.4061, 0.0888], ["Ti", 0.7045, 0.9187, 0.1688], ["O", 0.6046, 0.4339, 0.6967], ["O", 0.9965, 0.8216, 0.6935], ["O", 0.2974, 0.8692, 0.4577], ["O", 0.9806, 0.4485, 0.9132], ["O", 0.123, 0.7774, 0.1286], ["O", 0.4573, 0.0528, 0.3528], ["Ti", 0.3371, 0.3506, 0.8377], ["Zr", 0.8637, 0.5817, 0.865], ["O", 0.3816, 0.7019, 0.1004], ["O", 0.9167, 0.0683, 0.8725], ["O", 0.2732, 0.4439, 0.0995], ["O", 0.1476, 0.1188, 0.8034], ["O", 0.4364, 0.0332, 0.0096], ["O", 0.3672, 0.413, 0.6862], ["Zr", 0.5637, 0.1548, 0.036], ["O", 0.0728, 0.4499, 0.3913], ["O", 0.4975, 0.2505, 0.185], ["Ti", 0.7726, 0.3766, 0.6823], ["O", 0.7761, 0.1915, 0.3995], ["Zr", 0.5363, 0.105, 0.6995], ["O", 0.0509, 0.5593, 0.158], ["O", 0.9437, 0.2685, 0.7142], ["O", 0.7536, 0.9003, 0.7954], ["O", 0.4968, 0.5676, 0.5031], ["O", 0.7597, 0.9355, 0.3168], ["Ti", 0.4127, 0.8959, 0.34], ["Ti", 0.7343, 0.3467, 0.3761], ["Zr", 0.9283, 0.4394, 0.1085], ["Ti", 0.7769, 0.0081, 0.9222], ["O", 0.9703, 0.9324, 0.1406], ["Ti", 0.4819, 0.4058, 0.5782], ["O", 0.6805, 0.624, 0.8489], ["O", 0.2445, 0.6093, 0.2979], ["O", 0.4851, 0.7213, 0.6848], ["O", 0.0986, 0.6971, 0.4716], ["O", 0.8414, 0.5902, 0.0455], ["Ti", 0.7572, 0.1143, 0.5424], ["O", 0.0481, 0.3061, 0.1213], ["Zr", 0.4262, 0.2245, 0.3665], ["O", 0.755, 0.4068, 0.8622], ["O", 0.4645, 0.2356, 0.568]]}, "structure_after_r2scan": {"lattice_angstrom": [[11.015, -0.002, 0.178], [-0.002, 11.241, 0.081], [0.178, 0.081, 11.158]], "sites_fractional": [["O", 0.4713, 0.7198, 0.3181], ["O", 0.1454, 0.3299, 0.607], ["O", 0.7149, 0.753, 0.6393], ["O", 0.2553, 0.1938, 0.4593], ["O", 0.981, 0.7173, 0.9102], ["O", 0.3785, 0.1831, 0.7933], ["O", 0.5458, 0.8864, 0.1819], ["Zr", 0.2674, 0.0813, 0.9396], ["Zr", 0.5642, 0.6818, 0.1472], ["O", 0.4944, 0.9302, 0.7556], ["Ti", 0.8144, 0.7824, 0.3608], ["O", 0.2371, 0.8191, 0.6711], ["O", 0.1773, 0.3605, 0.8451], ["Zr", 0.135, 0.7185, 0.7918], ["Zr", 0.256, 0.1606, 0.6368], ["O", 0.7397, 0.7501, 0.1936], ["Ti", 0.3943, 0.8639, 0.622], ["O", 0.1016, 0.9434, 0.3453], ["O", 0.9013, 0.8481, 0.4871], ["O", 0.7922, 0.871, 0.0169], ["Ti", 0.201, 0.2742, 0.1291], ["Ti", 0.9946, 0.1133, 0.7311], ["Ti", 0.6048, 0.4739, 0.874], ["O", 0.2303, 0.6508, 0.9175], ["O", 0.543, 0.7944, 0.9781], ["O", 0.4256, 0.4696, 0.9009], ["Ti", 0.8486, 0.863, 0.6456], ["O", 0.9432, 0.7021, 0.2904], ["O", 0.715, 0.0721, 0.0835], ["O", 0.7028, 0.2136, 0.6577], ["Ti", 0.3975, 0.5768, 0.3585], ["O", 0.4848, 0.5145, 0.2374], ["O", 0.7859, 0.405, 0.5183], ["O", 0.6343, 0.096, 0.8676], ["Zr", 0.9327, 0.7483, 0.0955], ["O", 0.3289, 0.2535, 0.0039], ["Ti", 0.1153, 0.9397, 0.1869], ["O", 0.2721, 0.902, 0.9529], ["O", 0.2638, 0.2847, 0.2727], ["Ti", 0.398, 0.8719, 0.054], ["O", 0.5164, 0.8427, 0.4939], ["O", 0.7107, 0.6758, 0.4234], ["O", 0.1096, 0.0479, 0.6021], ["Zr", 0.1137, 0.8763, 0.5141], ["Ti", 0.5882, 0.7045, 0.5357], ["Ti", 0.1896, 0.3514, 0.4468], ["Ti", 0.0796, 0.6093, 0.3481], ["O", 0.8783, 0.0343, 0.629], ["O", 0.6369, 0.0232, 0.5638], ["O", 0.5708, 0.3437, 0.4064], ["Zr", 0.6013, 0.7879, 0.8032], ["O", 0.3402, 0.4203, 0.4442], ["Ti", 0.0538, 0.4126, 0.747], ["Zr", 0.2208, 0.6218, 0.0898], ["O", 0.5692, 0.318, 0.965], ["O", 0.5849, 0.5363, 0.0384], ["O", 0.1733, 0.095, 0.0982], ["O", 0.1077, 0.5641, 0.7206], ["O", 0.8968, 0.4904, 0.6992], ["O", 0.3743, 0.029, 0.6153], ["O", 0.3137, 0.906, 0.2054], ["O", 0.8032, 0.4027, 0.235], ["Zr", 0.4524, 0.4084, 0.0886], ["Ti", 0.7105, 0.9219, 0.1713], ["O", 0.6039, 0.4307, 0.6928], ["O", 0.9962, 0.8214, 0.6912], ["O", 0.299, 0.8723, 0.4583], ["O", 0.9756, 0.4446, 0.9151], ["O", 0.121, 0.7796, 0.1266], ["O", 0.4582, 0.0534, 0.3501], ["Ti", 0.3365, 0.349, 0.8401], ["Zr", 0.865, 0.5788, 0.863], ["O", 0.3836, 0.7045, 0.1035], ["O", 0.9191, 0.0614, 0.8709], ["O", 0.2701, 0.4457, 0.1], ["O", 0.1495, 0.1207, 0.8036], ["O", 0.4346, 0.0368, 0.0161], ["O", 0.3649, 0.4021, 0.6844], ["Zr", 0.564, 0.1571, 0.0365], ["O", 0.07, 0.4522, 0.3928], ["O", 0.4997, 0.2548, 0.1858], ["Ti", 0.778, 0.3722, 0.6812], ["O", 0.7804, 0.1917, 0.3947], ["Zr", 0.5377, 0.103, 0.7006], ["O", 0.0472, 0.564, 0.1526], ["O", 0.9395, 0.2662, 0.7154], ["O", 0.7507, 0.9003, 0.7935], ["O", 0.4941, 0.5656, 0.5034], ["O", 0.7522, 0.9343, 0.3227], ["Ti", 0.4157, 0.8968, 0.336], ["Ti", 0.7371, 0.3459, 0.3772], ["Zr", 0.9293, 0.4409, 0.1049], ["Ti", 0.7746, 0.0051, 0.9207], ["O", 0.9569, 0.9232, 0.1546], ["Ti", 0.4861, 0.4027, 0.5748], ["O", 0.6815, 0.6225, 0.8406], ["O", 0.2446, 0.6098, 0.2956], ["O", 0.481, 0.7214, 0.6835], ["O", 0.1008, 0.6988, 0.4741], ["O", 0.8341, 0.5894, 0.0433], ["Ti", 0.7618, 0.1153, 0.5403], ["O", 0.0453, 0.3066, 0.1288], ["Zr", 0.4266, 0.2237, 0.3666], ["O", 0.7533, 0.4062, 0.8561], ["O", 0.4607, 0.2313, 0.5681]]}, "run_times": ["r²SCAN and HSE06 on the channel's crystal in our DFT code (8 atoms): 9 s on 16 vCPUs (AMD EPYC).", "melt, quench and vibrations of the glass with PET-MAD, 6 runs (105 atoms): 2,243 to 2,755 s each on 4 vCPUs (AMD EPYC).", "r²SCAN relaxation of the glass in our DFT code, 6 runs (105 atoms): 144 to 437 s each on 16 vCPUs (AMD EPYC, Intel Xeon).", "levels of the glass in our DFT code, once with HSE06 and twice with dielectric-dependent PBE0, 6 runs (105 atoms): 324 to 544 s each on 16 vCPUs (AMD EPYC, Intel Xeon).", "melt and quench of the insulator on the channel with PET-MAD, 10 runs (231 atoms): 785 to 1,268 s each on 16 vCPUs (AMD EPYC, Intel Xeon).", "r²SCAN relaxation of the stack in our DFT code, 10 runs (231 atoms): 111 to 194 s each on 16 vCPUs (AMD EPYC, Intel Xeon)."]}